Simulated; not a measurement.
{"formula": "Zr3CuO", "space_group": "Cmcm", "property": "dilute substitutional solute", "of": {"solute": "Si"}, "method": {"name": "r²SCAN supercell, relaxed in a fixed cell and corrected for its strain", "program": "our DFT code", "known_error": "In pure non-magnetic metals, plain r²SCAN missed 22 measured heats of solution by 0.13 eV on average and up to 0.5, 32 changes of volume by 0.6 Å³ and up to 3.8, with transition metals' the worst, and 18 bindings with a vacancy by 0.07 eV and up to 0.2, and all three heats at saturation were 0.3 to 0.7 eV too high; no compound was checked."}, "notes": ["One atom of Si took the place of one of Cu or O or Zr in a supercell of 60 atoms that repeats every 10.1 Å, and the atoms were relaxed in the fixed cell. Each of four unlike sites was calculated.", "An element's sites are numbered in the order in which the structure lists them.", "The remaining notes are on the crystal's structure and ground state.", "r²SCAN binds monovalent Cu in oxides too weakly against divalent Cu and the metal, by about 0.1 eV for each Cu atom in our test against measurement. So it makes Cu₂O unstable against CuO and Cu, though the real one is stable."], "values": {"replaces": "Cu", "heat_of_solution_from_its_element_eV": -1.99, "chemical_potential_of_the_replaced_atom_for_that_heat_from_its_element_eV": -0.34, "heat_of_solution_at_saturation_eV": 0.22, "change_of_volume_Å3_per_solute_atom": 0.6}, "structure": {"cell": {"a": 3.366, "b": 11.081, "c": 8.811}, "sites": [["Zr", "4c", 0, 0.059, 0.25], ["Zr", "8f", 0, 0.3686, 0.054], ["Cu", "4c", 0, 0.751, 0.25], ["O", "4a", 0, 0, 0]], "relaxed_in": "r²SCAN", "starting_structure": "a calculated one from the Alexandria database"}, "ground_state": {"method": "r²SCAN", "program": "our DFT code", "energy_above_hull_meV_per_atom": 8, "magnetic_order": "none"}, "repeats": [{"of": "a solute", "report": ["Si as a solute, by VASP in r²SCAN, with the atoms where our DFT code left them, and our DFT code's values in brackets: its heat of solution is −1.99 eV (−1.99), its heat at saturation is 0.22 eV (0.22) and it changes the volume by 0.4 Å³ (0.6).", "Only the sites that gave those values were repeated. The repeat keeps the first calculation's atoms and supercell, so it doesn't show whether a lower form was missed, or test the supercell's size. It takes the first calculation's corrections for finer k-points and for the cell's swelling, its bulk modulus, and its chemical potentials as counted from the elements."], "run_times": {"this_calculation": ["Our DFT code, r²SCAN single point (10 atoms, 96 k-points): 7 s on 4 vCPUs (Intel Xeon 6975P-C)."]}}], "notes_on_the_results": {"notes": ["Its heat of solution on Cu is −1.99 eV, counted from Si (space group Fd-3m), so dissolving it gives off heat. That is for the growth of the host that favours the solute most, with a chemical potential, counted from the element at 0 K, of −0.34 eV for Cu, in equilibrium with solid Zr₂O from OQMD, solid Zr₄Cu₂O (structure by analogy) and solid Zr₃O from the Materials Project. The heat would be 0.03 eV on O, 0.65 eV on Zr2 and 1.14 eV on Zr1, in the growth that favours each. So those differences needn't be site preferences. The Si prefers the site of Cu to that of O by 2.01 eV where the host is grown poorest in Cu or O, and the site of Cu to that of O by 2.03 eV where it is poorest in Zr. At saturation the heat on Cu is 0.22 eV, with chemical potentials, counted from the elements at 0 K, of −2.19 eV for Si and −0.32 eV for Cu, in equilibrium with solid Zr₂O from OQMD, solid Zr₄Cu₂O (structure by analogy), solid ZrO (structure by analogy) and solid Zr₂Si from the Materials Project. That heat depends on how stable solid Zr₂O, solid Zr₄Cu₂O and solid ZrO really are, for which only a predicted structure was used. The higher the heat at saturation, the less dissolves.", "With the Si on Cu, relaxing moves the nearest atoms: 8 Zr by between 0.09 Å inwards and 0.02 Å outwards. The Si ends 0.04 Å off the site, and as nearest neighbours has 8 Zr at 2.70 to 2.88 Å. By the cell's stress and the host's bulk modulus, each atom of Si would swell the crystal by 0.6 Å³, or 4% of a mean atom's volume. This state has no moments, and no run started with one on the solute.", "On O the Si would change the volume by +18.1 Å³, and has 6 Zr at 2.51 Å. On Zr2 it would change the volume by −3.4 Å³, ends 0.59 Å off the site, and has 3 Cu at 2.45 to 2.67 Å, 2 Zr at 2.78 Å and 2 O at 2.91 Å. On Zr1 it would change the volume by −1.0 Å³, ends 0.91 Å off the site, and has 2 Cu at 2.29 Å.", "No site between the atoms was calculated. Each cell was relaxed again after the Si had been pushed 0.3 Å off its place, so that no symmetry could hold it. That gained no more than 0.02 eV. A lower form may still have been missed. Zero-point motion and the entropy of vibrations are left out."]}, "run_times": {"this_property": ["Our DFT code, r²SCAN single point (10 atoms, 864 k-points): 52 s on 4 vCPUs (Intel Xeon Platinum 8259CL).", "Our DFT code, r²SCAN single point, 10 runs: from 13 s (10 atoms, 864 k-points) to 6.8 min (60 atoms, 144 k-points) on 16 vCPUs, summing to 23 min.", "Our DFT code, r²SCAN relaxation in a fixed cell, 12 runs (60 atoms, 16 k-points): from 36 s to 94 s (both of those: 5 steps) on 16 vCPUs (Intel Xeon), summing to 14 min.", "Its runs, timed or not, include those on the perfect crystal, but not any shared ones behind its elements' energies and its competing phases."]}}